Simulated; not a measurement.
{"property": "migration barrier of a dopant or an impurity", "host": "SiC", "host_structure": "4H", "guest": "V", "defect": "interstitial V", "charge": 2, "unpaired_electrons": 3, "choice_of_charge": "A rough first look in r²SCAN tried the charges +4, +3, +2, +1 and 0. This one was taken as the lowest of those over part of the gap. It needn't be the stable one at a given Fermi level.", "definition": "The highest point of the lowest path that was found on which the guest can travel without end in at least one direction, counted from the defect's lowest form (a form is a relaxed local minimum), at a fixed charge and spin. As for diffusion in equilibrium, the path needn't pass through that form, though a guest that starts there has to get out of it first. The guest may take a host atom's site while that atom stays beside it (within 3.3 Å for the lowest form, unless the path has a lower one, and about 4.7 Å on the way, or 0.3 Å more in the larger cell). It leaves out the energy to form the defect, and any trapping at others.", "method": "Plane-wave PAW DFT in our DFT code, on the host's r²SCAN lattice, with the supercell fixed and all atoms free. Forms were relaxed from many starts and joined by climbing-image elastic bands, in r²SCAN at 420 eV, in 96 sites with one mean-value k-point. The search then went on from its low forms and hops in 400 sites with one mean-value k-point. In all it took 237 relaxations and 230 bands in r²SCAN. r²SCAN's barrier is from single points on the deciding structures, at 520 eV with 2×2×2 k-points. HSE06's adds to each of those the change from r²SCAN to HSE06 in the 96-site cell, where both relaxed the forms and the bands. HSE06 had no search of its own. The number of unpaired electrons was held, and a path on which it changes could be lower. A charged cell has a uniform background, and no correction, which would nearly cancel in a barrier. There is no zero-point, thermal, spin–orbit or added dispersion term.", "known_errors": "Against measured barriers of interstitials, r²SCAN missed 13 in covalent semiconductors, mostly silicon, by 0.11 eV on average (at worst 0.75 too low); 5 of H, Li and He in TiO₂, SnO₂ and In₂O₃ by 0.42 eV on average (at worst 1.15 too low); and 10 loosely measured ones, most in nitrides, by 0.43 eV on average (at worst 1.15 too low). HSE06 did about as well. None was of a halogen or in HfO₂, ZrO₂ or Al₂O₃, and a measured barrier can include trapping or be along a harder direction. The search can miss a lower form or path. A second one, with other random starts and twice the effort, moved 3 of 97 barriers by over 0.1 eV. VASP, on the same structures, came within 0.02 eV of 18 r²SCAN barriers of closed-shell defects in hosts with a gap, on average, and 0.11 at worst.", "migration_barrier_eV": {"r2SCAN": 3.33, "HSE06": 3.28}, "r2SCAN_barrier_is_for_travel": "within the (0 0 1) plane", "directions": {"about": "These are r²SCAN's as relaxed, and those by extent count from form A. Directions and planes are in the conventional cell, and stand for their equivalents, which together may span more dimensions than one path does. All but the lowest had a lighter search, and so are upper bounds.", "r2SCAN_barriers_by_extent_of_travel_eV": {"within the (0 0 1) plane": 3.33, "in all three dimensions": 4.13}}, "path": {"about": "Structures and energies here are r²SCAN's as relaxed, before the final single points, and energies count from form A. A letter stands for all of a form's copies by symmetry, and a hop may be taken either way. Up to five of the lowest forms are listed, with those on the path. Other atoms than those named may lie well off their sites.", "forms": {"A": {"r2SCAN_energy_eV": 0.0, "is": "V between the sites. Nearest to the guest are 6 C at 2.10 to 2.30 Å, 3 Si at 2.20 Å and at least 3 Si at 2.53 Å."}, "B": {"r2SCAN_energy_eV": 1.18, "is": "V between the sites. Nearest to the guest are 4 Si at 2.15 Å and 6 C at 2.19 Å."}, "C": {"r2SCAN_energy_eV": 1.21, "is": "V between the sites. Nearest to the guest are 4 C at 1.85 to 2.01 Å."}, "D": {"r2SCAN_energy_eV": 3.03, "is": "V 0.3 Å from a site of Si, with a displaced Si atom 2.3 Å from it. Nearest to the guest are 4 C at 1.99 to 2.29 Å and 1 Si at 2.29 Å."}, "E": {"r2SCAN_energy_eV": 3.54, "is": "V between the sites. Nearest to the guest are 1 C at 1.76 Å, 1 Si at 2.08 Å and 3 C at 2.11 Å."}}, "hops": [{"hop": 1, "between": ["C", "B"], "largest_moves": "V by 1.9 Å", "r2SCAN_energies_along_it_eV": [1.21, 1.37, 1.97, 2.88, 3.33, 2.25, 1.73, 1.18], "is_the_highest": true, "its_moments_or_occupations_change_on_the_way": true}], "a_sequence_of_hops_that_repeats": [1, 1], "at_the_highest_saddle": "Nearest to the guest are 1 C at 1.84 Å, 1 C at 2.07 Å, 2 Si at 2.21 to 2.24 Å and 1 C at 2.27 Å.", "r2SCAN_top_of_the_lowest_path_found_that_passes_through_A_as_relaxed_eV": 3.81}, "other_spins_with_energies_over_this_lowest_form": [{"unpaired_electrons": 1, "lowest_form_eV": {"r2SCAN_in_the_smaller_cell": 0.49}, "top_of_its_path_eV": {"r2SCAN_in_the_smaller_cell": 3.54}}], "r2SCAN_as_relaxed_by_sites_in_the_supercell_eV": {"96": 3.29, "400": 3.33, "96, for the larger cell's form and saddle": 3.35}, "structures": {"about": "The cells are the host's r²SCAN ones. The atoms are those within 4.5 Å of the guest, in Å from it, as r²SCAN relaxed them. The saddle needn't lie beside the lowest form.", "space_group": "P6_3mc (186)", "conventional_cell_ang": [[3.078, 0.0, 0.0], [-1.539, 2.665, 0.0], [0.0, 0.0, 10.077]], "supercell_ang": [[15.388, 0.0, 0.0], [-7.694, 13.326, 0.0], [0.0, 0.0, 20.153]], "lowest_form": ["V 0.00 0.00 0.00", "C 1.58 0.91 1.05", "C -1.58 0.91 1.05", "C 0.00 -1.82 1.05", "Si 1.72 0.99 -0.95", "Si -1.72 0.99 -0.95", "Si 0.00 -1.99 -0.95", "C 0.00 1.77 -1.46", "C 1.53 -0.89 -1.46", "C -1.53 -0.89 -1.46", "Si 0.00 1.86 1.72", "Si 1.61 -0.93 1.72", "Si -1.61 -0.93 1.72", "Si 0.00 3.58 -0.84", "Si -3.10 -1.79 -0.84", "Si 3.10 -1.79 -0.84", "C 0.00 3.58 1.05", "C -3.10 -1.79 1.05", "C 3.10 -1.79 1.05", "Si 0.00 1.77 -3.39", "Si 1.54 -0.89 -3.39", "Si -1.54 -0.89 -3.39", "Si 3.11 1.79 1.68", "Si -3.11 1.79 1.68", "Si 0.00 -3.59 1.68", "C 3.17 1.83 -1.54", "C -3.18 1.83 -1.54", "C 0.00 -3.67 -1.54", "C 0.00 1.78 3.57", "C 1.54 -0.89 3.57", "C -1.54 -0.89 3.57", "C 0.00 0.00 -4.00", "Si 0.00 0.00 4.20"], "highest_saddle": ["V 0.00 0.00 0.00", "C 0.47 -1.01 1.46", "C -1.26 0.00 -1.64", "Si 0.37 -1.06 -1.90", "Si 0.51 0.97 1.96", "C -1.09 1.70 1.03", "Si -1.19 1.85 -0.95", "C 1.90 -0.04 -1.47", "Si 1.91 1.76 -0.81", "Si -1.13 -1.87 1.78", "C 1.98 1.76 1.10", "C -2.62 -0.93 1.04", "Si -2.72 -0.95 -0.86", "C 0.39 2.66 -1.49", "Si -2.67 0.84 1.70", "C 0.39 -2.84 -1.58", "Si 2.01 -1.87 1.80", "Si 3.46 -0.95 -0.80", "Si -1.27 0.02 -3.49", "C 3.48 -0.93 1.08", "C 0.43 0.87 3.75", "Si -1.16 -3.61 -0.83", "C -1.12 -3.60 1.06", "Si 2.02 0.03 -3.40", "Si 3.51 0.85 1.72", "C 0.39 -0.96 -3.88", "Si -1.12 3.52 1.68", "C -2.73 2.66 -1.48", "C -2.68 -2.71 -1.48", "Si 1.95 -3.61 -0.83", "C 1.95 -3.60 1.06", "C -1.15 -1.84 3.66", "Si 0.40 2.65 -3.39", "Si 0.43 -0.97 4.25", "Si 1.97 3.54 1.71", "C -4.24 -0.04 -1.46"]}, "warnings_in_any_run_including_those_set_aside": {"cutoff_below_recommended": "The cutoff of 420 eV is below the recommended 500 eV.", "changed_orbitals": "An atom's p, d or f electrons moved to other orbitals or atoms between two SCF runs.", "changed_spin": "The magnetic moment of an atom or the cell changed by 0.2 Bohr magnetons between two SCF runs.", "neb_electronic_states": "The barrier may be based on energies from two different electronic states.", "neb_end_point": "The last end point has a residual force of 0.074 eV/Å, so the barrier from this end point is underestimated.", "lost_moment": "An atom or the cell lost its initial magnetic moment."}, "run_times": ["a first look at one charge, with several r²SCAN relaxations side by side, in our DFT code (97 atoms): 300 s on 16 vCPUs (AMD EPYC).", "a stretch of the search, which is many r²SCAN relaxations and elastic bands, in our DFT code, 9 runs (97 atoms): 3,198 to 7,313 s each on 16 vCPUs (AMD EPYC, Intel Xeon).", "r²SCAN single point, in our DFT code, 6 runs (97 atoms): 13 to 36 s each on 16 vCPUs (AMD EPYC, Intel Xeon).", "a stretch of the search, which is many r²SCAN relaxations and elastic bands, in our DFT code, 4 runs (97 to 401 atoms): 1,277 to 6,804 s each on 32 vCPUs (AMD EPYC, Intel Xeon).", "r²SCAN single point, at the higher cutoff and on the finer mesh, in our DFT code, 2 runs (401 atoms): 697 to 734 s each on 16 vCPUs (AMD EPYC).", "relaxations in r²SCAN and then in HSE06, in our DFT code (97 atoms): 96 s on 16 vCPUs (AMD EPYC).", "elastic bands in r²SCAN and then in HSE06, with their ends' relaxations, in our DFT code (97 atoms): 1,501 s on 16 vCPUs (AMD EPYC).", "HSE06 single point, in our DFT code (97 atoms): 89 s on 16 vCPUs (AMD EPYC)."]}